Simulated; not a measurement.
{"formula": "Cs6Au2HCl3", "space_group": "C2/m", "property": "band gap", "method": {"name": "HSE06, without phonons or spin–orbit coupling, but for the values that name the coupling", "program": "dft", "known_error": "In our tests on 150 semiconductors to which it gave 1 to 4 eV, HSE06 missed the measured gap by 0.3 eV on average, and was up to about 1 eV too narrow in ionic ones."}, "notes": ["The change that spin–orbit coupling makes to the gap is from HSE06 made self-consistent with it.", "Coordinates of k are in the reciprocal axes of the conventional cell."], "values": {"band_gap_eV": 3.36, "gap_type": "direct", "valence_top_at": "zone-boundary point k = (0, 0, 0.5)", "conduction_bottom_at": "zone-boundary point k = (0, 0, 0.5)", "least_direct_gap_eV": 3.36, "band_gap_with_spin_orbit_eV": 3.31, "least_direct_gap_with_spin_orbit_eV": 3.31}, "structure": {"cell": {"a": 8.466, "b": 14.643, "c": 8.505, "beta": 109.44}, "sites": [["Cs", "4i", 0.2281, 0, 0.748], ["Cs", "8j", 0.24, 0.1573, 0.2497], ["Au", "4g", 0, 0.3351, 0], ["H", "2a", 0, 0, 0], ["Cl", "2d", 0, 0.5, 0.5], ["Cl", "4h", 0, 0.1736, 0.5]], "relaxed_in": "r²SCAN+rVV10", "starting_structure": "a calculated one from the Alexandria database"}, "ground_state": {"method": "r²SCAN+rVV10", "program": "dft", "energy_above_hull_meV_per_atom": 70, "band_gap_eV": 2.7, "band_gap_with_spin_orbit_eV": 2.64, "magnetic_order": "none"}, "run_times": {"this_property": ["HSE06 single point with band energies, 2 runs (12 atoms): 27 s (8 k-points, bands at 1 k-point) and 33 s (3×3×3 k-mesh, bands at 6 k-points) on 16 vCPUs (Intel Xeon).", "HSE06+SOC single point with band energies (12 atoms, 8 k-points, bands at 1 k-point): 1.7 min on 16 vCPUs (Intel Xeon).", "Together these used 43 vCPU-minutes."]}}